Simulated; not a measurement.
{"material": "A free film of brookite (Pbca) TiO2 with (100) faces, 6 layers of cations thick, at its crystal's own lattice, with 1 × (HCl taken up) on each face of the cell", "series": ["A free film of brookite (Pbca) TiO2 with (100) faces, 6 layers of cations thick, at its crystal's own lattice, with both faces ended alike. What changes is the ending."], "method": "Plane-wave PAW DFT in VASP 6.6.1, with static nuclei and a 600 eV cutoff, on a neutral periodic film of Ti12O24Cl2H2 with 14 Å of vacuum and a dipole correction. It was cut from the crystal's r²SCAN+rVV10 structure (indexed on a cell of 9.167, 5.441 and 5.123 Å at 90.0°, 90.0° and 90.0°), with a face of 5.123 × 5.441 Å at 90.0°. Energies are on a 2×2 k-mesh that is shifted off Γ. Levels are on a 2×2 one with Γ, which can miss a band's edge, and so are HSE06's energies, as differences from r²SCAN+rVV10's. One-shot HSE06 is HSE06's energy and levels on r²SCAN+rVV10's orbitals, without self-consistency. There is no vibrational energy, substrate or electrode. The learned potential PET-MAD, with an electrostatic term of ours, relaxed 910 arrangements of a face on 3 cuts of the crystal, with the inside held, and then 76 whole films. With its steps, r²SCAN+rVV10 relaxed 5 structures, and this is the lowest that keeps the phase. The others ended +0.02, +0.76, +0.81 and +0.86 eV from it. No larger cell was searched, and no other phase unless the film fell into it. Every atom was free, with no symmetry. The other functionals' values are single points on that structure and on its crystal's. By our own marks, a film keeps its phase if at most a twentieth of its middle layers' bonds break, as few are new, and as vectors they lie within 0.35 Å of the crystal's on average. A bond that moves by over 1.2 Å counts as broken.", "known_errors": ["We have no measured energy for this sort of ending.", "The crystals' ionisation energies in HSE06, one-shot or self-consistent, against 9 from photoemission on oxides and GaN: 7% off on average (our mark is 10%), and 3 are too large in size; the changes between them are 71% off (mark 50%), and 24 of 27 go the right way. This missed our marks.", "A search with twice the effort, from another seed, found a lower form, by over 0.02 J/m², in 3 of 34 films with an ending or moved ions that keep their phase. The largest gain was 0.09 J/m², or 8% of their mean surface energy.", "The records give the forms so found, but a film with no such start may have missed as much.", "With hydrogen on the faces, the levels depend on which of several nearly tied arrangements is lowest. In 33 of our first 94 watered films with several forms, those within 0.1 eV of each other differed by over 0.5 eV in the vacuum's step, and by up to 1.9 eV, or 30% of an ionisation energy.", "In PBEsol, Quantum ESPRESSO's energies for each area differ from VASP's by 1.1% on average, in 82 of our bare films.", "On average over the 83 of our bare TiO2 films that had both, one-shot HSE06 differs from self-consistent HSE06 by 1.2% in the energy for each area, -0.04 eV (-0.4%) in the ionisation energy and +0.40 eV (+10.1%) in the gap.", "All these functionals put the anatase, brookite and α-PbO₂-type crystals under rutile, but calorimetry has the first two 27 and 7 meV per cation over it (Ranade et al., 2002), so comparisons of TiO2's phases are biased against rutile."], "doubts": ["It was cut through a plane of cations, which left at least one face grooved or stepped, with its outer plane only partly filled. Its layers here are equal groups of cations in order of their heights as cut, and one may span two planes."], "thickness_at_the_crystal's_density_nm": 1.38, "r²SCAN+rVV10_phase": "Of the 42 bonds that its middle has as cut, it has broken 0, and it has made 0 new. As vectors they lie 0.03 Å from the crystal's. The coordination there is 5.7. So it keeps its phase.", "energies": {"about": "The film's energy over that of its crystal and the gases, for the area of its two faces, so it's their mean. The cell takes up 2 HCl, as free molecules at 0 K.", "surface_energy_J_per_m2": {"r²SCAN+rVV10": 0.342, "r²SCAN": 0.204, "PBEsol": 0.171, "LDA": 0.246, "one-shot HSE06": 0.113, "HSE06": 0.121, "spread_as_percent_of_the_main_value": 67}, "the_compound's_usual_phase": "rutile (P4₂/mnm)", "the_film's_energy_over_that_phase's_crystal_and_the_gases_meV_per_cation": {"r²SCAN+rVV10": 83.5, "r²SCAN": 30.5, "PBEsol": 7.7, "LDA": 39.8, "one-shot HSE06": -9.9, "HSE06": -6.6}, "its_own_crystal's_part_of_that_meV_per_cation": {"r²SCAN+rVV10": -15.8, "r²SCAN": -28.7, "PBEsol": -41.9, "LDA": -31.7, "one-shot HSE06": -42.7, "HSE06": -41.7}, "coverage": "3.59 × (HCl taken up) per nm²", "energy_of_the_change_from_the_bare_film_eV": {"for": "each (HCl taken up)", "r²SCAN+rVV10": -1.793, "r²SCAN": -1.651, "PBEsol": -1.457, "LDA": -1.676, "one-shot HSE06": -1.497, "HSE06": -1.5, "methods_agree_on_the_sign": "yes"}}, "r²SCAN+rVV10_stress": {"about": "The film's stress beyond its crystal's, as the mean of its two faces. It's positive where a face would shrink, and x is along the cell's first axis.", "surface_stress_N_per_m": {"xx": 0.32, "yy": -1.63, "xy": 0.23}}, "levels_eV": {"the_top's_vacuum_over_the_bottom's": {"r²SCAN+rVV10": -0.02, "r²SCAN": -0.02, "PBEsol": -0.03, "LDA": -0.03, "HSE06": -0.02}, "about_the_edges": "Against the vacuum beside each face. The film's own edges are its last filled and first empty levels, wherever in the film they lie. The crystal's edges are those of the bulk, placed by the mean potential at the middle layers' cations, so they leave out surface states and confinement.", "the_film's_own_edges": {"r²SCAN+rVV10": {"top": {"ionisation_energy": 8.6, "electron_affinity": 5.69}, "bottom": {"ionisation_energy": 8.62, "electron_affinity": 5.71}, "gap": 2.91}, "one-shot HSE06": {"top": {"ionisation_energy": 9.31, "electron_affinity": 4.84}, "bottom": {"ionisation_energy": 9.33, "electron_affinity": 4.86}, "gap": 4.47}, "HSE06": {"top": {"ionisation_energy": 9.36, "electron_affinity": 5.3}, "bottom": {"ionisation_energy": 9.38, "electron_affinity": 5.32}, "gap": 4.06}}, "the_crystal's_edges": {"r²SCAN+rVV10": {"top": {"ionisation_energy": 8.55, "electron_affinity": 5.83}, "bottom": {"ionisation_energy": 8.57, "electron_affinity": 5.85}, "gap": 2.72}, "one-shot HSE06": {"top": {"ionisation_energy": 9.26, "electron_affinity": 5.01}, "bottom": {"ionisation_energy": 9.28, "electron_affinity": 5.03}, "gap": 4.25}, "HSE06": {"top": {"ionisation_energy": 9.33, "electron_affinity": 5.46}, "bottom": {"ionisation_energy": 9.35, "electron_affinity": 5.48}, "gap": 3.86}}, "change_in_the_crystal's_ionisation_energy_from_the_bare_film_as_the_faces'_mean": {"r²SCAN+rVV10": 0.55, "one-shot HSE06": 0.55, "HSE06": 0.56, "methods_agree_on_the_sign": "yes"}}, "r²SCAN+rVV10_structure": {"about": "Coordinations are Hoppe's effective ones, with their weighted bond lengths. An anion's charge is Bader's, with its hydrogens'. A face's anions are those down to 1.2 Å under its outer layer of cations.", "space_group_within_0.05_A": "P1", "its_cut_leaves_two_like_faces": false, "the_crystal": {"coordination": 5.8, "bond_A": 1.943, "bader_charge_e": 2.35, "anions": ["16 O on 3 cations at 1.96 Å, -1.18 e"]}, "layers_of_cations_from_the_top": {"coordination": [4.8, 5.7, 5.7, 5.7, 5.7, 4.8], "bond_A": [1.927, 1.945, 1.944, 1.942, 1.937, 1.923], "bader_charge_e": [2.28, 2.36, 2.35, 2.35, 2.35, 2.28]}, "each_face's_anions_and_any_foreign_ones_inside": {"top": ["1 Cl on 1 cation at 2.20 Å, -0.56 e", "2 O on 2 cations at 1.82 Å, -1.08 e", "1 O on 3 cations at 1.95 Å, -1.18 e", "1 OH on 2 cations at 2.01 Å, -0.61 e"], "bottom": ["1 Cl on 1 cation at 2.20 Å, -0.56 e", "2 O on 2 cations at 1.82 Å, -1.10 e", "1 O on 3 cations at 1.94 Å, -1.19 e", "1 OH on 2 cations at 1.99 Å, -0.61 e"]}, "cell_A": [[5.123, 0.0, 0.0], [0.0, 5.441, 0.0], [0.0, 0.0, 31.4]], "fractional_positions": {"Cl": "0.3461 0.5797 0.7770; 0.3698 0.5648 0.2230", "Ti": "0.3707 0.5990 0.7072; 0.8459 0.4139 0.6480; 0.3380 0.0885 0.6456; 0.3428 0.5871 0.5761; 0.8419 0.9070 0.5758; 0.1150 0.0911 0.5004; 0.6143 0.4044 0.5002; 0.6159 0.9040 0.4297; 0.1137 0.5905 0.4295; 0.3477 0.0877 0.3545; 0.8442 0.4119 0.3529; 0.3382 0.6124 0.2924", "H": "0.7587 0.9924 0.6877; 0.9145 0.9750 0.3150", "O": "0.7019 0.6251 0.6872; 0.2280 0.8695 0.6865; 0.6668 0.1424 0.6799; 0.1734 0.3637 0.6798; 0.0149 0.1168 0.6158; 0.5183 0.3833 0.6157; 0.0151 0.6169 0.6068; 0.5134 0.8822 0.6063; 0.1592 0.8489 0.5412; 0.6597 0.6471 0.5412; 0.7914 0.1467 0.5348; 0.2912 0.3490 0.5348; 0.4403 0.1090 0.4706; 0.9397 0.3861 0.4704; 0.9404 0.8864 0.4593; 0.4399 0.6087 0.4593; 0.2916 0.8489 0.3951; 0.7908 0.6481 0.3947; 0.6598 0.1466 0.3887; 0.1604 0.3538 0.3880; 0.0119 0.1180 0.3246; 0.5165 0.3786 0.3230; 0.0093 0.6072 0.3122; 0.4797 0.8890 0.3116"}}, "notes_on_the_results": {"doubts": ["It lies on another cut of the crystal than the one that breaks the fewest bonds, on which it ended higher or left its phase. Like films may lie on either cut, and a difference between them can be mainly due to that.", "The bare film that its change counts from lies on another cut of the crystal, so that change includes rearranging the film from one cut to the other."]}, "run_times": ["a crystal's r²SCAN+rVV10 relaxation in VASP, with steps from PET-MAD (24 atoms): 976 s on 16 vCPUs (Intel Xeon).", "a search of the faces with the learned potential PET-MAD, 7 runs (36 to 40 atoms): 149 to 414 s each on 16 vCPUs (AMD EPYC, Intel Xeon).", "a film's r²SCAN+rVV10 relaxation in VASP, with steps from PET-MAD, 6 runs (36 to 40 atoms): 831 to 1,984 s each on 16 vCPUs (AMD EPYC, Intel Xeon).", "relaxations with the learned potential PET-MAD, 3 runs (36 to 40 atoms): 21 to 31 s each on 8 vCPUs (AMD EPYC).", "a film's single points in VASP, in r²SCAN+rVV10, r²SCAN, PBEsol and the LDA, with Bader's charges by critic2, 2 runs (36 to 40 atoms): 564 to 818 s each on 16 vCPUs (AMD EPYC, Intel Xeon).", "a film's one-shot HSE06 single point in VASP, after one in r²SCAN+rVV10, 2 runs (36 to 40 atoms): 364 to 491 s each on 16 vCPUs (AMD EPYC).", "a film's HSE06 single point in VASP, after one in r²SCAN+rVV10, 2 runs (36 to 40 atoms): 2,184 to 4,968 s each on 32 vCPUs (AMD EPYC, Intel Xeon).", "a crystal's single points in VASP, in r²SCAN+rVV10, r²SCAN, PBEsol and the LDA, with Bader's charges by critic2, 2 runs (6 to 24 atoms): 170 to 459 s each on 8 vCPUs (AMD EPYC).", "a crystal's one-shot HSE06 single point in VASP, after one in r²SCAN+rVV10, 2 runs (24 atoms): 167 to 318 s each on 16 vCPUs (AMD EPYC).", "a crystal's HSE06 single point in VASP, after one in r²SCAN+rVV10, 3 runs (6 to 24 atoms): 2,179 to 6,388 s each on 32 vCPUs (AMD EPYC).", "a crystal's single points in VASP, in r²SCAN+rVV10, r²SCAN, PBEsol and the LDA, with Bader's charges by critic2 (24 atoms): 640 s on 16 vCPUs (AMD EPYC).", "a crystal's r²SCAN+rVV10 relaxation in VASP, with steps from PET-MAD (6 atoms): 218 s on 8 vCPUs (AMD EPYC).", "a crystal's one-shot HSE06 single point in VASP, after one in r²SCAN+rVV10 (6 atoms): 351 s on 8 vCPUs (AMD EPYC).", "a molecule's r²SCAN+rVV10 relaxation in VASP, and its single points in the other functionals (2 atoms): 239 s on 16 vCPUs (AMD EPYC)."]}